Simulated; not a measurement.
{"formula": "GeSi2As3", "space_group": "C2/m", "property": "one free layer's structure and bands, and the energy to peel it off the crystal", "method": {"name": "r²SCAN+rVV10, with HSE06 for the gap that is marked so", "program": "dft", "known_error": "In our tests its exfoliation energies lay within the wide scatter of measurements for three crystals and 35% under the one measurement for a fourth, the gaps of 11 monolayers were on average a fifth narrower than tunnelling spectra give on a substrate (which itself narrows them), and the ionisation energies of three dichalcogenides were within 0.15 eV of the usual values on a substrate, so that with the narrow gaps their affinities came out 0.4 to 0.6 eV too large, while wide-gap BN's ionisation energy was 1.5 eV too small. Those tests were all without HSE06."}, "notes": ["Here k is in the reciprocal vectors of the layer's cell.", "The layer's values leave out spin–orbit coupling.", "The layer was relaxed with about 14 Å of vacuum between its images, keeping its symmetry, and wasn't tested for distortions or unstable vibrations. Its cell is converged to about 0.3% by its stress, with any steps made between relaxations in fixed cells.", "The space group and the ground state are the bulk crystal's, as are the sizes of the errors in the later notes, though their warnings about the method hold for the layer too."], "caution": "Some of these results are doubtful; see the notes after them.", "values": {"exfoliation_energy_meV_per_Å2": 16.9, "exfoliation_energy_meV_per_atom": 56, "layer_band_gap_eV": 2.01, "layer_gap_is_direct": false, "layer_least_direct_gap_eV": 2.12, "layer_valence_top_at": "k = (0, 0.5)", "layer_conduction_bottom_at": "Γ", "layer_band_gap_hse06_eV": 2.36, "layer_ionisation_energy_eV": 5.65, "layer_electron_affinity_eV": 3.64, "layer_magnetic_order": "none", "layer_thickness_between_outermost_nuclei_Å": 4.91, "layer_strain_when_freed_percent": {"least": -0.7, "greatest": -0.4}, "layer_spacing_in_the_crystal_Å": 7.01, "shortest_contact_between_layers_Å": 3.64}, "structure": {"free_layer": {"layer_group_in_its_standard_setting": "c2/m11", "cell": {"a": 3.686, "b": 10.802, "gamma": 99.82}, "columns": ["element", "x", "y", "height_Å"], "atoms": [["Ge", 0.8209, 0.6418, -1.062], ["Ge", 0.1791, 0.3582, 1.062], ["Si", 0.1795, 0.3589, -1.329], ["Si", 0.5531, 0.1062, -0.286], ["Si", 0.4469, 0.8938, 0.286], ["Si", 0.8205, 0.6411, 1.329], ["As", 0.7265, 0.4529, -2.454], ["As", 0.0703, 0.1407, -1.771], ["As", 0.3884, 0.7768, -1.762], ["As", 0.6116, 0.2232, 1.762], ["As", 0.9296, 0.8593, 1.771], ["As", 0.2735, 0.5471, 2.454]], "relaxed_in": "r²SCAN+rVV10"}, "bulk_crystal": {"cell": {"a": 16.197, "b": 3.702, "c": 9.669, "beta": 106.38}, "sites": [["Ge", "4i", 0.1322, 0, 0.416], ["Si", "4i", 0.2384, 0, 0.2878], ["Si", "4i", 0.4344, 0, 0.9093], ["As", "4i", 0.1492, 0, 0.0469], ["As", "4i", 0.1652, 0, 0.6791], ["As", "4i", 0.4656, 0, 0.6804]], "relaxed_in": "r²SCAN+rVV10", "starting_structure": "a calculated one from the Open Quantum Materials Database"}}, "ground_state": {"method": "r²SCAN+rVV10", "program": "dft", "energy_above_hull_meV_per_atom": 7, "magnetic_order": "none"}, "notes_on_the_results": {"notes": ["Where the edges lie is less sure than the gap, since other valleys may come close.", "In HSE06, by the DFT code, at the same positions and without spin–orbit coupling, the layer's gap is 2.36 eV, indirect by 0.10 eV. The crystal's gap in HSE06 is 1.33 eV.", "The shortest contact between the crystal's layers is As–As, which may be partly a chemical bond, unlike those in the van der Waals crystals of our tests.", "The remaining notes are on the crystal's structure and ground state.", "The crystal lies 7 meV per atom above another structure of this formula, one from OQMD in space group C2/m too but with its atoms arranged differently.", "At its size, the gap in r²SCAN+rVV10 is typically 20 to 40% too narrow, by our tests, and can be under half the real one."]}, "run_times": {"this_property": ["r²SCAN+rVV10 single point, 7 runs (12 atoms, 162 k-points): 6 to 12 s each on 16 vCPUs (AMD EPYC), summing to 66 s.", "r²SCAN+rVV10 single point, 2 runs (12 atoms, cell with vacuum): 17 s (18 k-points) and 25 s (27 k-points) on 4 vCPUs (AMD EPYC).", "r²SCAN+rVV10 relaxation in a fixed cell, 4 runs (12 atoms, 27 k-points, cell with vacuum): from 10 s (4 steps) to 16 s (6 steps) on 16 vCPUs (AMD EPYC), summing to 52 s.", "r²SCAN+rVV10 single point with band energies, 2 runs (12 atoms, 18 k-points, cell with vacuum): 14 s (bands at 26 k-points) and 18 s (bands at 47 k-points) on 16 vCPUs (AMD EPYC).", "HSE06 single point with band energies (12 atoms, 20 k-points, bands at 3 k-points): 39 s on 32 vCPUs (AMD EPYC).", "HSE06 single point with band energies (12 atoms, 60 k-points, bands at 4 k-points): 40 s on 16 vCPUs (AMD EPYC).", "Together these used 74 vCPU-minutes."]}}